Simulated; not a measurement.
{"formula": "AgPbOBr", "space_group": "P4/nmm", "property": "spin–orbit splittings at the band edges", "method": {"name": "r²SCAN with spin–orbit coupling", "program": "dft", "known_error": "In our tests on 11 semiconductors with no atom heavier than tellurium, r²SCAN's split-off energies were typically 5% under the measured ones (in Carrier and Wei, arXiv:cond-mat/0403409), while its gaps are usually too narrow, and its spin splittings have had only one test against measurement (Sakano et al., arXiv:1205.3005)."}, "notes": ["The bands, and so the gap, were made self-consistent with spin–orbit coupling, with no atom moved.", "The crystal has an inversion, which with time reversal keeps every level twofold, so no band's spins are split.", "The remaining notes are on the crystal's structure and ground state.", "r²SCAN+rVV10 puts Cu's and Ag's filled d levels too high, so such a compound's gap is typically 0.8 to 1.5 eV too narrow, and can close."], "values": {"r²SCAN_gap_without_the_coupling_eV": 0.69, "r²SCAN_gap_with_the_coupling_eV": 0.77, "valence_top_at": "Γ", "conduction_bottom_at": "Γ", "valence_spin_splitting_meV": 0, "valence_spin_splitting_coefficient_α_eV_Å": 0, "conduction_spin_splitting_meV": 0, "conduction_spin_splitting_coefficient_α_eV_Å": 0}, "structure": {"origin_choice": 2, "cell": {"a": 3.914, "c": 13.8}, "sites": [["Ag", "2c", 0.25, 0.25, 0.4228], ["Pb", "2c", 0.25, 0.25, 0.9118], ["O", "2a", 0.75, 0.25, 0], ["Br", "2c", 0.25, 0.25, 0.6247]], "relaxed_in": "r²SCAN+rVV10", "starting_structure": "a calculated one from the Materials Project"}, "ground_state": {"method": "r²SCAN+rVV10", "program": "dft", "energy_above_hull_meV_per_atom": 86, "magnetic_order": "none"}, "notes_on_the_results": {"notes": ["Without the coupling, neither edge is a threefold level that lies clear of the other bands, so no split-off energy is given."]}, "run_times": {"this_property": ["r²SCAN single point, 2 runs (8 atoms): 6 s (50 k-points) and 9 s (196 k-points) on 4 vCPUs (AMD EPYC).", "r²SCAN single point with band energies, 2 runs (8 atoms, 128 k-points): 8 s (bands at 7 k-points) and 12 s (bands at 70 k-points) on 4 vCPUs (AMD EPYC).", "r²SCAN+SOC single point with band energies (8 atoms, 64 k-points, with a search for the band edges over many further k-points): 10 s on 16 vCPUs (AMD EPYC).", "Together these used 5.0 vCPU-minutes."]}}